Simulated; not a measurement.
{"formula": "PtF4", "space_group": "Fdd2", "property": "piezoelectric response", "method": {"name": "r²SCAN, from the Berry phases and stresses of strained cells, the Born charges and the vibrations at Γ, at 0 K", "program": "dft", "known_error": "In our tests of r²SCAN on three crystals like wurtzite, d₃₃ was 2 to 20% from the measured one, and a soft crystal's coefficients, or those whose electrons' and atoms' parts largely cancel, can be much further off."}, "notes": ["The coefficients are the independent ones of one domain, in Voigt's notation, with x along a and y in the plane of a and b. e is for a held strain, and d for a free crystal.", "The values leave out spin–orbit coupling.", "The remaining notes are on the crystal's structure and ground state.", "In our tests on compounds of Rh, Ir, Pd, Pt or Au with oxygen or a halogen, the gap in r²SCAN was typically 30 to 50% narrower than HSE06's, which may itself be too wide.", "With spin–orbit coupling a gap in r²SCAN is usually too narrow, so it needn't be nearer the real one than the gap without."], "caution": "Some of these results are doubtful; see the notes after them.", "values": {"largest_longitudinal_e_C_per_m2": 0.31, "largest_longitudinal_d_pC_per_N": 5.9, "largest_shear_d_pC_per_N": 6.5, "size_of_hydrostatic_d_pC_per_N": 8.7, "largest_longitudinal_g_mV_m_per_N": 178, "largest_thickness_coupling_k2_percent": 7.2, "largest_shear_thickness_coupling_k2_percent": 1.4, "largest_clamped_film_e31f_C_per_m2": 0.15, "largest_harvesting_figure_GPa": 0.7, "e_C_per_m2": {"e15": -0.09, "e24": -0.08, "e31": -0.36, "e32": -0.37, "e33": -0.3}, "d_pC_per_N": {"d15": -6.5, "d24": -3.9, "d31": -2.0, "d32": -0.8, "d33": -5.9}, "elastic_constants_GPa": {"C11": 82.3, "C12": 53.2, "C13": 25.4, "C22": 92.6, "C23": 31.7, "C33": 37.6, "C44": 21.2, "C55": 14.3, "C66": 40.8}}, "structure": {"cell": {"a": 9.288, "b": 9.568, "c": 5.732}, "sites": [["Pt", "8a", 0, 0, 0], ["F", "16b", 0.1181, 0.0857, 0.7766], ["F", "16b", 0.12, 0.0878, 0.2602]], "relaxed_in": "r²SCAN", "starting_structure": "a measured one from the Crystallography Open Database"}, "ground_state": {"method": "r²SCAN", "program": "dft", "energy_above_hull_meV_per_atom": 0, "magnetic_order": "none"}, "notes_on_the_results": {"notes": ["The longitudinal e is largest in size along (x, y, z) = (0.51, 0.00, 0.86), at −0.31 C/m². Of that, −0.11 comes from the electrons with the atoms held, and −0.20 from the atoms' shifts, to which the vibration at 670 cm⁻¹ (90% F, by kinetic energy) gives −0.30.", "A plate's most nearly longitudinal thickness vibration has a coupling k² of up to 7.2%, with the plate's normal along c. Along it, the static permittivity with the cell held is 3.4, and the stiffness against stretching is 38 GPa. A shear thickness vibration's k² is up to 1.4%, with the normal along a.", "In a film that its substrate holds in the plane, the transverse coefficient e₃₁,f, which is the charge on its faces for a stretch in the plane, is up to 0.15 C/m² in size, with the film's normal along c. The harvesting figure e₃₁,f²/ε is up to 0.7 GPa, with the normal along c, where the film's relative permittivity is 3.7.", "In size, the largest longitudinal d is 5.9 pC/N, along c. The largest voltage coefficient g of a plate with electrodes on its faces, which is d over the free crystal's permittivity, both along its normal, is 178 mV m/N, along c. The largest shear coefficient of any cut is 6.5 pC/N in size, with the field along a, and the shear in a plane that contains the field. The hydrostatic coefficient, which is the polarisation that an equal pressure on all sides gives, is 8.7 pC/N in size. For a field along the polar axis, in whichever sense gives the larger result, the least of the three principal strain coefficients is 0.8 pC/N. That is no further from zero than its error of 0.8 pC/N, so its sign isn't settled."]}, "run_times": {"this_property": ["r²SCAN DFPT Γ-point phonons, permittivity and Born charges with their ground state (10 atoms, 5×5×5 k-mesh, 6×6×6 k-mesh for the field's response in a reduced basis): 3.2 min on 16 vCPUs (AMD EPYC).", "r²SCAN single point with Berry-phase polarisation, 7 runs (10 atoms, 6×6×6 k-mesh): 14 to 49 s each on 4 vCPUs, summing to 3.5 min.", "Together these used 65 vCPU-minutes."]}}